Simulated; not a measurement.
{"formula": "LaPtSbO6", "space_group": "P312", "property": "second-order optical susceptibility", "method": {"name": "r²SCAN perturbation theory to third order, for the electrons at low frequency with the ions held", "program": "The DFT code, with our own scripts for the figures over directions", "known_error": "In our tests on 17 crystals with gaps over 1.5 eV in r²SCAN, a main entry was typically 15% from the one measured with infrared light and at worst 3 times it, in NaNO₂, and small entries were far rougher."}, "notes": ["The response has local fields but no excitons, and keeps r²SCAN's own gap, which is about 2.9 eV on its k-mesh, though a mesh can miss the band edges.", "d is half of χ⁽²⁾, in Voigt's notation with x along a and z along c. Symmetry, and Kleinman's at low frequency, gives the entries that aren't listed, and all change sign in the inverted crystal.", "A powder's d is Kurtz and Perry's root mean square over orientations, which ignores phase matching. The largest d is a size, without its sign.", "A direction in square brackets is a lattice vector's.", "The values leave out spin–orbit coupling.", "The remaining notes are on the crystal's structure and ground state.", "In our tests on compounds of Rh, Ir, Pd, Pt or Au with oxygen or a halogen, the gap in r²SCAN was typically 30 to 50% narrower than HSE06's, which may itself be too wide."], "structure": {"cell": {"a": 5.274, "c": 5.214}, "sites": [["La", "1a", 0, 0, 0], ["Pt", "1d", "1/3", "2/3", 0.5], ["Sb", "1f", "2/3", "1/3", 0.5], ["O", "6l", 0.3657, 0.0026, 0.2899]], "relaxed_in": "r²SCAN", "starting_structure": "a calculated one, made by putting other elements into a structure from the Materials Project or the Crystallography Open Database and relaxing it with the learned potential PET-OMat"}, "values": {"powder_d_pm_per_V": 2.79, "largest_d_with_pump_and_harmonic_polarised_alike_pm_per_V": 4.04, "light_polarised_for_that_d": "along [1 −1 0]", "d_pm_per_V": {"d22": 4.04}, "refractive_indices_for_light_polarised": {"across c": 2.196, "along c": 1.984}, "miller_ratio_pm_per_V": 0.064}, "ground_state": {"method": "r²SCAN", "program": "dft", "energy_above_hull_meV_per_atom": 0, "magnetic_order": "none"}, "notes_on_the_results": {"notes": ["Miller's ratio is the powder's d over the cube of the mean linear susceptibility. The run bounds its own numerical error at 0.02 pm/V in an entry of d."]}, "run_times": {"this_property": ["r²SCAN DFPT Raman tensors and χ⁽²⁾ with their ground state (9 atoms, 5×5×5 k-mesh, further k-points of its own for the field's response): 34 s on 16 vCPUs (AMD EPYC)."]}}